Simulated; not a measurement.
{"formula": "KBeP3O9", "space_group": "P2_12_12_1", "property": "elastic stiffness", "method": {"name": "r²SCAN, from the stresses under strains of about 1% with the atoms relaxed, at 0 K", "program": "dft", "known_error": "In our tests of r²SCAN on semiconductors and insulators without moments, the bulk modulus was typically 6% from the measured one (167 crystals), and the shear modulus 4%, mostly too high (57)."}, "notes": ["The constants are the independent ones, in Voigt's notation, with x along a and y in the plane of a and b.", "The first three moduli are a polycrystal's, as Hill's means of Reuss's and Voigt's bounds, and they give the sound speeds and the Debye temperature. The hydrostatic bulk modulus is a single crystal's, in the limit of zero pressure. The minimum conductivity is Cahill's estimate of what vibrations alone would carry in the same solid fully disordered, at high temperature, and isn't the crystal's.", "An elastically stable crystal can still have unstable vibrations.", "The remaining notes are on the crystal's structure and ground state.", "The gap in r²SCAN is typically 20 to 30% too narrow, by our tests."], "values": {"bulk_modulus_GPa": 36.1, "shear_modulus_GPa": 29.2, "young_modulus_GPa": 69.0, "poisson_ratio": 0.18, "elastically_stable": true, "elastic_constants_GPa": {"C11": 101, "C12": 7.6, "C13": 5.9, "C22": 59.9, "C23": 35.8, "C33": 65.1, "C44": 29.1, "C55": 32.3, "C66": 38.7}, "density_g_per_cm3": 2.44, "hydrostatic_bulk_modulus_GPa": 36.0, "bulk_modulus_bounds_GPa": [36.0, 36.1], "shear_modulus_bounds_GPa": [26.6, 31.8], "universal_anisotropy_index": 0.99, "bulk_over_shear_modulus": 1.24, "young_moduli_along_x_y_z_GPa": [100, 40.0, 43.7], "linear_compressibilities_along_x_y_z_per_TPa": [8.56, 10.3, 8.94], "longitudinal_sound_speed_km_per_s": 5.54, "transverse_sound_speed_km_per_s": 3.46, "mean_sound_speed_km_per_s": 3.81, "debye_temperature_K": 472, "minimum_lattice_thermal_conductivity_W_per_m_K": 1.2}, "structure": {"cell": {"a": 7.864, "b": 8.609, "c": 11.447}, "sites": [["K", "4a", 0.0021, 0.202, 0.0693], ["Be", "4a", 0.1803, 0.2921, 0.3726], ["P", "4a", 0.1809, 0.5043, 0.703], ["P", "4a", 0.1901, 0.9962, 0.7992], ["P", "4a", 0.1916, 0.7946, 0.1178], ["O", "4a", 0.0032, 0.9233, 0.8006], ["O", "4a", 0.0144, 0.8566, 0.1263], ["O", "4a", 0.1859, 0.0787, 0.6724], ["O", "4a", 0.1909, 0.1398, 0.2883], ["O", "4a", 0.2027, 0.6505, 0.2037], ["O", "4a", 0.2038, 0.57, 0.8231], ["O", "4a", 0.2143, 0.6005, 0.5992], ["O", "4a", 0.2171, 0.1112, 0.8928], ["O", "4a", 0.2398, 0.2454, 0.5016]], "relaxed_in": "r²SCAN", "starting_structure": "a measured one from the Crystallography Open Database"}, "ground_state": {"method": "r²SCAN", "program": "dft", "energy_above_hull_meV_per_atom": 0, "magnetic_order": "none"}, "run_times": {"this_property": ["r²SCAN relaxation in a fixed cell for the elastic constants, 7 runs (56 atoms, 24 k-points): from 54 s (8 steps) to 2.2 min (9 steps) on 16 vCPUs, summing to 11 min."]}}